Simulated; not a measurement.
{"formula": "C22H14Cl2O", "space_group": "Pc", "property": "effective masses", "method": {"name": "r²SCAN+rVV10 without spin–orbit coupling or phonons, as the bare bands' conductivity masses, averaged over each edge's carriers at 300 K", "program": "The DFT code and BoltzTraP2 26.3.1", "known_error": "We have no test on crystals of molecules or on bands as narrow as its electrons', whose masses depend strongly on the functional, and whose real carriers often hop as small polarons."}, "notes": ["A carrier's mass is the harmonic mean over directions.", "The distance to the next band is the least at one k-point, among the states within 0.1 eV of the edge.", "Values are capped at 50 mₑ. A heavier mass is only rough, and the interpolation's noise can make it far too light.", "Coordinates of k are in the reciprocal axes of the conventional cell.", "The remaining notes are on the crystal's structure and ground state.", "In a crystal of molecules, the gap in r²SCAN+rVV10 was typically 35 to 45% narrower than by G₀W₀ in our tests."], "caution": "The crystal's structure or ground state is in some doubt; see the notes after the results.", "values": {"electron_mass_mₑ": 4.5, "electron_masses_by_direction_mₑ": {"along a": 1.7, "along b": 22, "normal to the ab plane": 45}, "electron_density_of_states_mass_mₑ": 5.8, "effective_density_of_conduction_states_at_300_K_per_cm3": 3.5e+20, "conduction_bottom_at": "zone-boundary point k = (0, 0.5, 0)", "distance_to_the_next_conduction_band_eV": 0.0, "hole_mass_mₑ": 2.3, "hole_masses_by_direction_mₑ": {"along a": 0.79, "normal to the ab plane": "over 50", "along b": "over 50"}, "hole_density_of_states_mass_mₑ": 5.1, "effective_density_of_valence_states_at_300_K_per_cm3": 2.9e+20, "valence_top_at": "zone-boundary point k = (0.5, 0, 0)", "distance_to_the_next_valence_band_eV": 0.0}, "structure": {"cell": {"a": 4.356, "b": 19.764, "c": 9.557, "beta": 95.37}, "sites": [["C", "2a", 0, 0.0376, 0], ["C", "2a", 0.1002, 0.1564, 0.0362], ["C", "2a", 0.1057, 0.2396, 0.6085], ["C", "2a", 0.1317, 0.2915, 0.5081], ["C", "2a", 0.1719, 0.3471, 0.1606], ["C", "2a", 0.1347, 0.0409, 0.8737], ["C", "2a", 0.2277, 0.1608, 0.9073], ["C", "2a", 0.2478, 0.1017, 0.8275], ["C", "2a", 0.3049, 0.2565, 0.7367], ["C", "2a", 0.3476, 0.3422, 0.5689], ["C", "2a", 0.3457, 0.2257, 0.8636], ["C", "2a", 0.4564, 0.4024, 0.5162], ["C", "2a", 0.452, 0.321, 0.7061], ["C", "2a", 0.667, 0.4411, 0.6002], ["C", "2a", 0.6668, 0.3585, 0.7896], ["C", "2a", 0.7692, 0.4184, 0.7342], ["C", "2a", 0.7452, 0.1833, 0.4462], ["C", "2a", 0.7738, 0.2327, 0.3449], ["C", "2a", 0.9041, 0.186, 0.5787], ["C", "2a", 0.9634, 0.2884, 0.3764], ["C", "2a", 0.9694, 0.3452, 0.2749], ["C", "2a", 0.983, 0.0957, 0.0812], ["H", "2a", 0.0854, 0.2016, 0.0998], ["H", "2a", 0.2438, 0.3954, 0.1201], ["H", "2a", 0.1518, -0.0042, 0.8103], ["H", "2a", 0.3237, 0.3046, 0.1474], ["H", "2a", 0.3828, 0.4196, 0.4108], ["H", "2a", 0.3562, 0.1037, 0.7299], ["H", "2a", 0.4824, 0.2535, 0.9459], ["H", "2a", 0.6454, 0.2282, 0.2427], ["H", "2a", 0.7546, 0.4881, 0.5615], ["H", "2a", 0.7516, 0.3429, 0.8947], ["H", "2a", 0.8768, 0.0939, 0.1793], ["H", "2a", 0.8717, 0.1467, 0.6544], ["H", "2a", 0.8982, 0.394, 0.3142], ["H", "2a", 0.9082, 0.0099, 0.5345], ["O", "2a", 0.8496, 0.3322, 0.1328], ["Cl", "2a", 0.5046, 0.1145, 0.4054], ["Cl", "2a", 1.036, 0.4673, 0.8366]], "relaxed_in": "r²SCAN+rVV10", "starting_structure": "a measured one from the Crystallography Open Database"}, "ground_state": {"method": "r²SCAN+rVV10", "program": "dft", "energy_above_hull_meV_per_atom": 233, "magnetic_order": "none"}, "notes_on_the_results": {"notes": ["Holes, whose edge lies at the zone-boundary point k = (0.5, 0, 0): 0.79 mₑ along a, 150 normal to the ab plane and 380 along b, with a harmonic mean of 2.34. Their density-of-states mass, with all bands and valleys, is 5.09 mₑ. At the edge's own wavevector, the next band lies 0.03 eV lower. Among the states within 0.1 eV of the edge, that vertical distance falls to zero.", "The remaining notes are on the crystal's structure and ground state.", "The crystal's relaxation moved far from the starting structure.", "Its volume ends 5% smaller than in the measured structure from which it began. The calculation leaves out thermal and zero-point expansion."]}, "run_times": {"this_property": ["r²SCAN+rVV10 single point with band energies, 6 runs (78 atoms, 12 k-points): from 7 s (bands at 1 k-point) to 2.9 min (bands at 162 k-points) on 16 vCPUs, summing to 8.5 min.", "BoltzTraP2, band interpolation and Boltzmann transport (78 atoms, 6 bands, 376 irreducible k-points): 4 s on 4 vCPUs (Intel Xeon).", "Together these used 2.3 vCPU-hours."]}}